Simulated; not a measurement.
{"formula": "LaCu10Ag", "space_group": "Pmmm", "property": "relaxed structure and formation energy", "method": {"name": "r²SCAN", "program": "dft", "known_error": "On alloys and other crystals with few anions or none in our tests, it missed measured formation enthalpies by 0.05 eV per atom and volumes by 1.5% on average. Its competing phases and elements may have used any of our builds. Put on one zero, their energies agreed within 0.13 meV per atom in nine of ten, but about one magnetic run in fifty ended in another state."}, "notes": ["A learned potential took the relaxation's first steps, and DFT finished it. No distortion of lower symmetry was looked for, except any that an order of spins or orbitals brings, so the crystal may be unstable against one.", "The hull is built from a list of measured and predicted phases of these elements, in the same method. Most of those were relaxed by a learned potential and then loosely by DFT, which in a few left the potential's cell as it was.", "In our tests the cohesive energies of 22 transition metals missed by 0.4 eV per atom on average, and a compound carries its elements' errors in proportion.", "The states at the Fermi level are averaged over about 0.1 eV.", "A label such as Cu1 counts that element's sites, in the structure's order.", "The formation energy is relative to double hcp La, fcc Cu and fcc Ag.", "Our list of phases has no other structure of this formula, so none was compared."], "structure": {"cell": {"a": 4.077, "b": 4.948, "c": 8.571}, "sites": [["La", "1a", 0, 0, 0], ["Cu", "1d", 0.5, 0, 0.5], ["Cu", "1f", 0.5, 0.5, 0], ["Cu", "2q", 0, 0, 0.348], ["Cu", "2r", 0, 0.5, 0.191], ["Cu", "4v", 0.5, 0.2516, 0.2571], ["Ag", "1g", 0, 0.5, 0.5]], "relaxed_in": "r²SCAN", "before_relaxation": {"source": "a calculated one from the Alexandria database", "space_group": "Pmmm", "cell": {"a": 4.12, "b": 5.003, "c": 8.672}, "sites": [["La", "1a", 0, 0, 0], ["Cu", "1d", 0.5, 0, 0.5], ["Cu", "1f", 0.5, 0.5, 0], ["Cu", "2q", 0, 0, 0.3474], ["Cu", "2r", 0, 0.5, 0.1896], ["Cu", "4v", 0.5, 0.2507, 0.2559], ["Ag", "1g", 0, 0.5, 0.5]]}}, "values": {"formation_energy_eV_per_atom": -0.016, "energy_above_hull_meV_per_atom": 75, "cohesive_energy_eV_per_atom": 3.83, "band_gap_eV": 0.0, "states_at_fermi_level_per_eV_per_atom": 0.3, "unenhanced_sommerfeld_coefficient_mJ_per_K2_per_mol_of_atoms": 0.7, "density_g_per_cm3": 8.47, "volume_Å3_per_atom": 14.41, "magnetic_order": "none", "dimensions_of_bonding": 3, "is_polar": false, "nearest_neighbours_Å": {"Cu–Cu": 2.42, "Cu–Ag": 2.65, "La–Cu": 2.97}, "neighbours": {"La": "18 Cu at 2.97 to 3.25 Å", "Cu1": "8 Cu (4 at 2.42 and 4 at 2.43 Å) and 4 Ag at 3.21 Å [distorted icosahedron]", "Cu2": "8 Cu (4 at 2.52 and 4 at 2.61 Å) and 4 La at 3.21 Å [distorted icosahedron]", "Cu3": "9 Cu at 2.42 to 2.82 Å, 2 Ag at 2.80 Å and 1 La at 2.98 Å", "Cu4": "8 Cu (4 at 2.45, 2 at 2.61 and 2 at 2.82 Å), 1 Ag at 2.65 Å and 2 La at 2.97 Å", "Cu5": "8 Cu at 2.43 to 2.52 Å, 2 Ag at 3.16 Å and 2 La at 3.25 Å [distorted icosahedron]", "Ag": "18 Cu (6 at 2.65 to 2.80 and 12 at 3.16 to 3.21 Å)"}, "lowest_mixture_of_other_formulas": [{"formula": "LaCu13", "space_group": "Fm-3c", "share_of_atoms": 0.846, "formation_energy_eV_per_atom": -0.077, "structure_is_from": "the Materials Project"}, {"formula": "La14Ag51", "space_group": "P-6", "share_of_atoms": 0.106, "formation_energy_eV_per_atom": -0.253, "structure_is_from": "the Materials Project"}, {"formula": "Cu", "share_of_atoms": 0.047}], "energy_above_that_mixture_meV_per_atom": 75}, "notes_on_the_results": {"notes": ["No lower state came from starting with parallel spins."]}, "run_times": {"relaxation_and_ground_state": ["The learned potential PET-MAD, first guess at the structure, which DFT may not use (12 atoms): 9 s on 4 vCPUs (AMD EPYC).", "r²SCAN single point, 5 runs (12 atoms): from 25 s (180 k-points, spin-polarised, light settings) to 72 s (504 k-points) on 4 vCPUs (Intel Xeon), summing to 3.1 min.", "r²SCAN relaxation, 2 runs (12 atoms): 22 s (252 k-points, 5 steps) and 35 s (504 k-points, 4 steps) on 16 vCPUs (Intel Xeon).", "r²SCAN single point with band energies (12 atoms, 252 k-points, bands at 236 k-points): 37 s on 16 vCPUs (Intel Xeon).", "Together these used 38 vCPU-minutes."]}}